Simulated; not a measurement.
{"molecule": "Zr(OH)", "what": "How hydroxozirconium ionises, takes up an electron and breaks into ions, in the gas", "formula": "HOZr", "ligands": {"OH": "hydroxo"}, "about": "Each species is calculated as one molecule in vacuum, in its lowest form found. Molecules are chosen to fill series, and some have never been made.", "series": ["The ions of M(OH), in the gas", "The ions of ZrX, in the gas", "The ions of ZrFₙ(OH), in the gas", "The ions of ZrClₙ(OH), in the gas", "The ions of Zr(NMe2)ₙ(OH), in the gas", "The ions of Zr(OH)ₙ, in the gas", "Ions by the loss of OH from M(OH), in the gas", "Ions by the loss of X from ZrX, in the gas", "Ions by the loss of OH from ZrFₙ(OH), in the gas", "Ions by the loss of OH from ZrClₙ(OH), in the gas", "Ions by the loss of OH from Zr(NMe2)ₙ(OH), in the gas", "Ions by the loss of OH from Zr(OH)ₙ, in the gas"], "method": {"program": "PySCF 2.15.1, with density fitting. Our own code converges most of its orbitals, by direct minimisation, moves the atoms, and does some of its sums in a faster order.", "structures": "Relaxed in ωB97X-D3(BJ) and def2-TZVP (def2-SVP on C and H past 12 atoms), with core potentials beyond Kr, and with diffuse s and p functions for an anion. Differences of its forces gave the harmonic vibrations. Hirshfeld's charges and spins rest on spherical, spin-restricted Hartree–Fock atoms in their ground configurations, with fractional fillings.", "search": "A neutral's shapes, conformers and spins were searched with the learned potential OrbMol-v2, and then with DFT. Each ion was relaxed in its likely spins, first in def2-SVP, from the neutral's structure, from forms that the potential proposed and, with up to 8 atoms, from stretched and bent ones. It's the lowest form that any start reached, even if its bonds changed. Other isomers weren't searched for, and may lie lower.", "energies": "Differences of single points on those structures, with all electrons and scalar relativity (X2C), in x2c-TZVPPall with diffuse s, p and d functions (on H, x2c-TZVPall with a diffuse s). Each electronic state is the lowest found in ωB97X-D3(BJ), and the other methods start from it. Open shells are unrestricted, and so is a singlet where that was found to lower it. The main method is ωB97M-V, whose VV10 term is added after convergence, and B2GP-PLYP is a double hybrid. Each species has the spin that is lowest in ωB97M-V, unless all three other functionals put another lower. PBE0, and r²SCAN more so, tend to spread a hole or an extra electron too widely, which makes such ions too stable. An anion counts only if it holds its electron, in ωB97M-V and at its own structure, since the energy of one that doesn't depends on the basis.", "CCSD(T)": "On BHandHLYP's determinant of the same state, in x2c-QZVPPall with diffuse s to f functions (on H, x2c-TZVPPall with diffuse s and p). The empty orbitals are cut to the natural ones with fillings over about 10⁻⁴, and MP2 adds the rest. The valence is correlated, with the outer core of groups 1 to 12 and the filled d shell of groups 13 and 14. It isn't extrapolated to a complete basis.", "shared_terms": "Every method's value includes the same spin–orbit shift, from two-component X2C with Boettger's screening, in a split-valence basis, with 30% exact and 70% non-collinear Slater exchange, whose spin part is scaled where a transition metal's spin would otherwise change. In tests that scaling itself lowered a state by up to 0.14 eV (2% of an ionisation energy), and which states had it isn't recorded. The shift can also miss much of a degenerate level's lowering, which matters most in small radicals of heavy metals. Adiabatic values and thresholds are for 0 K, with the same unscaled zero-point energies. Vertical ones have none. An affinity is positive where the anion lies below the neutral.", "neutrals_whose_search_was_refined_in_PBE0-D3(BJ)_in_dft": ["Zr(OH)", "OH"]}, "checks_against_measurements": ["On 24 measured vertical ionisation energies of transition metals' compounds (d⁰ and d¹⁰ halides and oxides, metallocenes and two carbonyls), ωB97M-V is off by a mean of 0.22 eV (2.3%), which passes the limit of 5% that was set beforehand, as do its trends. It had no case like this one, so this counts as unchecked.", "On 23 measured adiabatic ionisation energies of transition metals' compounds (small oxides, carbonyls, Cp compounds and three monofluorides), ωB97M-V is off by a mean of 0.22 eV (2.9%), which passes the limit of 5% that was set beforehand, as do its trends. It had no case like this one, so this counts as unchecked.", "On 36 measured adiabatic electron affinities of transition metals' compounds (mostly oxides and carbonyls, with only two halides), ωB97M-V is off by a mean of 0.20 eV (9.8%), which passes the limit of 12% that was set beforehand, as do its trends. It had no case like this one, so this counts as unchecked.", "On 14 measured vertical detachment energies (two thirds of them of metal halides' closed-shell anions), ωB97M-V is off by a mean of 0.13 eV (2.7%), but that is too few to judge. It gave no value for 1 more. Its mean signed error is -2.0%, and its largest is 0.22 eV. Its differences between related molecules are 17% off, and 5 of the 5 that are clearly not zero have the right sign. The other methods' mean errors are PBE0-D3(BJ) 11.1% on 14, r²SCAN-D4 15.0% on 14, B2GP-PLYP-D3(BJ) 5.4% on 14, CCSD(T) 1.2% on 14.", "On 16 measured thresholds of dissociative ionisation (of halomethanes, three hydrides and three carbonyls), ωB97M-V is off by a mean of 0.25 eV (2.1%), which passes the limit of 3% that was set beforehand, as do its trends. It had no case like this one, so this counts as unchecked.", "Vertical affinities and the other thresholds have no check of their own."], "check_of_the_search": "120 of these molecules, of up to 25 atoms, were drawn at random and calculated again from other starts, with twice the search. Of 63 main-group ones, 59 kept their ionisation energies and adiabatic affinity within 0.05 eV (about 0.5% of an ionisation energy), and in 1 a value changed by over 0.2 eV or only one search found the ion. Of 57 with a transition metal, 54 kept their ionisation energies and adiabatic affinity within 0.05 eV (about 0.5% of an ionisation energy), and in none a value changed by over 0.2 eV or only one search found the ion.", "check_in_a_second_code": "Psi4 1.11 repeated ωB97M-V's single points for 56 small molecules drawn at random, from its own first guess and with no search for the electronic state. Of 99 adiabatic ionisation energies and affinities, 88 agree within 0.02 eV (about 0.2% of an ionisation energy, or 1% of an affinity), and 9 differ by over 0.1 eV. In 8 of those Psi4's total energies are the higher, as they would be if it stopped in a higher state. The median difference is 0.3 meV. ", "doubts": ["One determinant may give only part of the spin–orbit lowering of the free Zr, so thresholds that produce it may be too high.", "One determinant may give only part of the spin–orbit lowering of the free Zr⁺, so thresholds that produce it may be too high.", "One determinant may give only part of the spin–orbit lowering of the free Zr⁻, so thresholds that produce it may be too high.", "Some of these results are doubtful; see the notes after them."], "ionisation": {"vertical_ionisation_energy": {"eV": {"ωB97M-V": 6.22, "PBE0-D3(BJ)": 6.01, "r²SCAN-D4": 6.02, "B2GP-PLYP-D3(BJ)": 6.14, "CCSD(T)": 6.37}, "agreement": "They agree on its sign, and span 0.36 eV (6% of ωB97M-V's).", "of_which_eV": {"spin–orbit": 0.03}}, "adiabatic_ionisation_energy": {"eV": {"ωB97M-V": 6.21, "PBE0-D3(BJ)": 5.99, "r²SCAN-D4": 6.0, "B2GP-PLYP-D3(BJ)": 6.13, "CCSD(T)": 6.35}, "agreement": "They agree on its sign, and span 0.36 eV (6% of ωB97M-V's).", "of_which_eV": {"zero-point": 0.02, "spin–orbit": 0.03}}, "the_ion's_relaxation_from_the_neutral's_structure_in_ωB97M-V_eV": -0.03, "the_orbital_that_is_emptied_in_ωB97M-V": {"percent_on": {"Zr 5s": 87, "Zr 4d": 8, "beyond the free atoms' filled and partly filled shells": 4}, "rms_radius_Å": 2.1, "without_that_electron_it_is_a": "triplet"}}, "attachment": {"vertical_electron_affinity": {"eV": {"ωB97M-V": 0.28, "PBE0-D3(BJ)": 0.53, "r²SCAN-D4": 0.47, "B2GP-PLYP-D3(BJ)": 0.22, "CCSD(T)": 0.31}, "agreement": "They agree on its sign, and span 0.31 eV (111% of ωB97M-V's).", "of_which_eV": {"spin–orbit": -0.03}}, "adiabatic_electron_affinity": {"eV": {"ωB97M-V": 0.44, "PBE0-D3(BJ)": 0.64, "r²SCAN-D4": 0.61, "B2GP-PLYP-D3(BJ)": 0.37, "CCSD(T)": 0.43}, "agreement": "They agree on its sign, and span 0.27 eV (61% of ωB97M-V's).", "of_which_eV": {"zero-point": 0.03, "spin–orbit": -0.03}}, "anion's_vertical_detachment_energy": {"eV": {"ωB97M-V": 0.59, "PBE0-D3(BJ)": 0.75, "r²SCAN-D4": 0.72, "B2GP-PLYP-D3(BJ)": 0.55, "CCSD(T)": 0.6}, "agreement": "They agree on its sign, and span 0.20 eV (34% of ωB97M-V's).", "of_which_eV": {"spin–orbit": -0.04}}, "the_ion's_relaxation_from_the_neutral's_structure_in_ωB97M-V_eV": -0.12, "the_extra_electron's_orbital_in_the_relaxed_anion_in_ωB97M-V": {"percent_on": {"Zr 4d": 93, "beyond the free atoms' filled and partly filled shells": 7}, "rms_radius_Å": 1.6, "without_that_electron_it_is_a": "doublet"}}, "breaking": {"a_threshold_is": "The least energy that an electron has to bring, for two parts at rest in their lowest forms. An ion can appear later than that, since no barrier or rate of breaking is calculated, and attachment happens only at the molecule's resonances, which aren't calculated either. A negative threshold means that the step gives out energy. To break a bond into neutrals or an ion pair, an electron usually has to excite the molecule first, which can take several eV more than the energy given. Only the breaks that are listed were calculated, and another, such as one within a ligand or the loss of H2 or HX, may need less.", "breaks": [{"parts": [{"species": "Zr", "name": "zirconium atom", "spins": {"Zr": "triplet", "Zr⁺": "quartet", "Zr⁻": "quartet"}, "in_ωB97M-V_eV": {"adiabatic ionisation energy": 6.56, "adiabatic electron affinity": 0.29}}, {"species": "OH", "name": "hydroxyl radical", "spins": {"OH": "doublet", "OH⁺": "triplet", "OH⁻": "singlet"}, "in_ωB97M-V_eV": {"adiabatic ionisation energy": 12.98, "adiabatic electron affinity": 1.7}}], "thresholds": [{"bond dissociation energy at 0 K": "Zr(OH) → Zr + OH", "eV": {"ωB97M-V": 5.18, "PBE0-D3(BJ)": 5.15, "r²SCAN-D4": 5.18, "B2GP-PLYP-D3(BJ)": 5.16, "CCSD(T)": 5.3}, "agreement": "They agree on its sign, and span 0.15 eV (3% of ωB97M-V's).", "of_which_eV": {"zero-point": -0.1, "spin–orbit": -0.01}}, {"dissociative ionisation": "e⁻ + Zr(OH) → Zr⁺ + OH + 2 e⁻", "eV": {"ωB97M-V": 11.74, "PBE0-D3(BJ)": 11.47, "r²SCAN-D4": 11.54, "B2GP-PLYP-D3(BJ)": 11.68, "CCSD(T)": 11.92}, "agreement": "They agree on its sign, and span 0.45 eV (4% of ωB97M-V's).", "of_which_eV": {"zero-point": -0.1, "spin–orbit": 0.03}, "dissociation_energy_of_Zr(OH)⁺_into_these_in_ωB97M-V_eV": 5.53}, {"dissociative ionisation": "e⁻ + Zr(OH) → Zr + OH⁺ + 2 e⁻", "eV": {"ωB97M-V": 18.16, "PBE0-D3(BJ)": 18.1, "r²SCAN-D4": 18.18, "B2GP-PLYP-D3(BJ)": 18.09, "CCSD(T)": 18.22}, "agreement": "They agree on its sign, and span 0.13 eV (1% of ωB97M-V's).", "of_which_eV": {"zero-point": -0.14, "spin–orbit": -0.01}, "dissociation_energy_of_Zr(OH)⁺_into_these_in_ωB97M-V_eV": 11.95}, {"dissociative attachment": "e⁻ + Zr(OH) → Zr⁻ + OH", "eV": {"ωB97M-V": 4.89, "PBE0-D3(BJ)": 4.54, "r²SCAN-D4": 4.51, "B2GP-PLYP-D3(BJ)": 4.97, "CCSD(T)": 4.98}, "agreement": "They agree on its sign, and span 0.47 eV (10% of ωB97M-V's).", "of_which_eV": {"zero-point": -0.1, "spin–orbit": 0.03}, "dissociation_energy_of_Zr(OH)⁻_into_these_in_ωB97M-V_eV": 5.33}, {"dissociative attachment": "e⁻ + Zr(OH) → Zr + OH⁻", "eV": {"ωB97M-V": 3.48, "PBE0-D3(BJ)": 3.57, "r²SCAN-D4": 3.57, "B2GP-PLYP-D3(BJ)": 3.43, "CCSD(T)": 3.52}, "agreement": "They agree on its sign, and span 0.14 eV (4% of ωB97M-V's).", "of_which_eV": {"zero-point": -0.09, "spin–orbit": -0.01}, "dissociation_energy_of_Zr(OH)⁻_into_these_in_ωB97M-V_eV": 3.92}, {"ion pair": "e⁻ + Zr(OH) → Zr⁺ + OH⁻ + e⁻", "eV": {"ωB97M-V": 10.04, "PBE0-D3(BJ)": 9.89, "r²SCAN-D4": 9.93, "B2GP-PLYP-D3(BJ)": 9.95, "CCSD(T)": 10.14}, "agreement": "They agree on its sign, and span 0.25 eV (2% of ωB97M-V's).", "of_which_eV": {"zero-point": -0.09, "spin–orbit": 0.03}}]}], "notes": ["In ωB97M-V the lowest dissociative ionisation here is e⁻ + Zr(OH) → Zr⁺ + OH + 2 e⁻, at 11.74 eV. It's the lowest in the other methods too.", "In ωB97M-V the lowest dissociative attachment here is e⁻ + Zr(OH) → Zr + OH⁻, at 3.48 eV. It's the lowest in the other methods too."]}, "structures": [{"species": "Zr(OH)", "spin": "doublet", "⟨S²⟩_in_ωB97M-V": 0.77, "spins_relaxed": ["doublet", "quartet"], "electronic_energies_of_other_low_spins_over_this_one_eV": {"quartet": {"ωB97M-V": 0.33, "PBE0-D3(BJ)": 0.01, "r²SCAN-D4": 0.02, "B2GP-PLYP-D3(BJ)": 0.36}}, "in_ωB97X-D3(BJ)": {"parts": [{"part": "Zr", "count": 1, "Hirshfeld_charge_e": 0.17, "Hirshfeld_spin": 1.0}, {"part": "OH", "count": 1, "distances_Å": {"Zr–O": 1.87}, "Hirshfeld_charge_e": -0.17, "Hirshfeld_spin": 0.0}], "zero_point_energy_eV": 0.329, "harmonic_wavenumbers_cm⁻¹": "265 284 755 3995", "atoms_Å": "Zr 0.000 0.000 0.000; O -0.086 -0.962 1.602; H -0.132 -1.455 2.418"}}, {"species": "Zr(OH)⁺", "spin": "triplet", "⟨S²⟩_in_ωB97M-V": 2.0, "spins_relaxed": ["singlet", "triplet"], "electronic_energies_of_other_low_spins_over_this_one_eV": {"singlet": {"ωB97M-V": 0.18, "PBE0-D3(BJ)": 0.24, "r²SCAN-D4": 0.22, "B2GP-PLYP-D3(BJ)": 0.23, "note": "This is a mixture of spins (⟨S²⟩ is 1.00 in ωB97M-V), so the pure singlet's gap may differ much. It's probably about twice as large."}}, "starts_relaxed": {"by the learned potential": 28, "by DFT": 10}, "in_ωB97X-D3(BJ)": {"parts": [{"part": "Zr", "count": 1, "Hirshfeld_charge_e": 1.06, "Hirshfeld_spin": 1.98}, {"part": "OH", "count": 1, "distances_Å": {"Zr–O": 1.831}, "Hirshfeld_charge_e": -0.06, "Hirshfeld_spin": 0.02}], "zero_point_energy_eV": 0.347, "harmonic_wavenumbers_cm⁻¹": "450 460 824 3870", "atoms_Å": "Zr 0.000 0.000 0.000; O -0.038 -0.961 1.558; H -0.059 -1.469 2.376"}}, {"species": "Zr(OH)⁻", "spin": "triplet", "⟨S²⟩_in_ωB97M-V": 2.03, "spins_relaxed": ["singlet", "triplet", "quintet"], "electronic_energies_of_other_low_spins_over_this_one_eV": {"singlet": {"ωB97M-V": 0.29, "PBE0-D3(BJ)": 0.23, "r²SCAN-D4": 0.14, "B2GP-PLYP-D3(BJ)": 0.22, "note": "This is a mixture of spins (⟨S²⟩ is 1.03 in ωB97M-V), so the pure singlet's gap may differ much. It's probably about twice as large."}}, "starts_relaxed": {"by the learned potential": 42, "by DFT": 13}, "in_ωB97X-D3(BJ)": {"parts": [{"part": "Zr", "count": 1, "Hirshfeld_charge_e": -0.67, "Hirshfeld_spin": 1.97}, {"part": "OH", "count": 1, "distances_Å": {"Zr–O": 1.991}, "Hirshfeld_charge_e": -0.33, "Hirshfeld_spin": 0.03}], "zero_point_energy_eV": 0.298, "harmonic_wavenumbers_cm⁻¹": "364 561 3879", "atoms_Å": "Zr 0.000 0.000 0.000; O -0.665 -1.034 1.567; H -0.162 -1.419 2.289"}}], "notes_on_the_results": {"doubts": ["In the reference determinant of B2GP-PLYP-D3(BJ), Zr(OH) is a mixture of spins (⟨S²⟩ is 0.98, against 0.75 for a pure doublet), which makes B2GP-PLYP-D3(BJ) less sure.", "In the reference determinant of B2GP-PLYP-D3(BJ), Zr(OH)⁻ is a mixture of spins (⟨S²⟩ is 2.21, against 2.00 for a pure triplet), which makes B2GP-PLYP-D3(BJ) less sure.", "In the reference determinant of B2GP-PLYP-D3(BJ), Zr(OH)⁻ at the neutral's structure is a mixture of spins (⟨S²⟩ is 2.27, against 2.00 for a pure triplet), which makes B2GP-PLYP-D3(BJ) less sure.", "In the reference determinant of CCSD(T), Zr(OH) at the anion's structure is a mixture of spins (⟨S²⟩ is 0.91, against 0.75 for a pure doublet), which makes CCSD(T) and B2GP-PLYP-D3(BJ) less sure."]}, "run_times": ["ωB97X-D3(BJ) relaxations of a neutral species, with its vibrations, and its single points in four functionals and with spin–orbit coupling, and its ions at that structure, its Hartree–Fock orbitals and its dipole in small fields, in PySCF, 3 runs (1 to 3 atoms): 21 to 266 s each on 4 vCPUs (AMD EPYC).", "CCSD(T) in a quadruple-zeta basis, in PySCF, 9 runs (1 to 3 atoms): 8 to 316 s each on 4 vCPUs (AMD EPYC).", "search over the ions' shapes, conformers and spins, with the learned potential OrbMol-v2 (3 atoms): 28 s on 4 vCPUs (AMD EPYC).", "ωB97X-D3(BJ) relaxations of a cation, with its vibrations, and its single points in four functionals and with spin–orbit coupling, in PySCF, 3 runs (1 to 3 atoms): 16 to 211 s each on 4 vCPUs (AMD EPYC).", "ωB97X-D3(BJ) relaxations of an anion, with its vibrations, and its single points in four functionals and with spin–orbit coupling, in PySCF, 3 runs (1 to 3 atoms): 16 to 416 s each on 4 vCPUs (AMD EPYC)."]}